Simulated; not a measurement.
{"formula": "C5H7N9", "space_group": "Pc", "property": "band gap under pressure", "method": {"name": "r²SCAN+rVV10, from cells of slightly less and more volume with the shape and atoms relaxed, at 0 K", "program": "dft", "known_error": "In our tests of r²SCAN on nine mostly stiff crystals without moments, the gap's dE/d ln V was on average 1.0 eV from the measured one and its dE/dP 7 meV per GPa, though a soft crystal's error per GPa can be many times that."}, "notes": ["Its molecules, chains or layers are only weakly bound to one another, so the modulus, and any slope per GPa, is rough.", "The remaining notes are on the crystal's structure and ground state.", "In a crystal of molecules, the gap in r²SCAN+rVV10 was typically 35 to 45% narrower than by G₀W₀ in our tests."], "structure": {"cell": {"a": 8.734, "b": 7.221, "c": 6.778, "beta": 103.26}, "sites": [["C", "2a", 0, 0.0163, 0], ["C", "2a", 0.0343, 0.3989, 0.6049], ["C", "2a", 0.4715, 0.3255, 0.5479], ["C", "2a", 0.8915, 0.1245, 0.4242], ["C", "2a", 0.9096, 0.3137, 0.4676], ["H", "2a", 0.2868, 0.2494, 0.318], ["H", "2a", 0.309, 0.0571, 0.9597], ["H", "2a", 0.3395, 0.4577, 0.9232], ["H", "2a", 0.4475, 0.0245, 0.8318], ["H", "2a", 0.5208, 0.3983, 0.0907], ["H", "2a", 0.6304, 0.1305, 0.6848], ["H", "2a", 0.672, 0.3615, 0.7626], ["N", "2a", 0.0977, 0.1222, 0.067], ["N", "2a", 0.1403, 0.4588, 0.7215], ["N", "2a", 0.3693, 0.2035, 0.4393], ["N", "2a", 0.4082, 0.015, 0.4557], ["N", "2a", 0.4409, 0.4952, 0.0209], ["N", "2a", 0.5966, 0.2657, 0.6829], ["N", "2a", 0.6946, 0.2705, 0.2459], ["N", "2a", 0.7551, 0.1028, 0.2848], ["N", "2a", 0.7842, 0.4006, 0.3527]], "relaxed_in": "r²SCAN+rVV10", "starting_structure": "a measured one from the Crystallography Open Database"}, "values": {"gap_slope_with_pressure_meV_per_GPa": -174, "gap_slope_with_log_volume_eV": 2.55, "least_direct_gap_slope_with_log_volume_eV": 2.28, "hydrostatic_bulk_modulus_GPa": 14.6}, "ground_state": {"method": "r²SCAN+rVV10", "program": "dft", "energy_above_hull_meV_per_atom": 252, "band_gap_eV": 3.62, "magnetic_order": "none"}, "notes_on_the_results": {"notes": ["With 2% less and more volume (steps of 0.02 in ln V), and the shape and atoms relaxed, the pressure changes by +0.32 and −0.27 GPa, which is a bulk modulus of 14.6 GPa. Each 1% of volume changes a by 0.25%, b by 0.32% and c by 0.54%, and the angles too.", "The r²SCAN+rVV10 gap changes by −53 meV when squeezed and by +49 meV when stretched, so dE/d ln V is 2.55 eV and dE/dP is −174.3 meV per GPa.", "The least direct gap changes by −47 meV when squeezed and by +44 meV when stretched, so its dE/d ln V is 2.28 eV and its dE/dP is −155.6 meV per GPa.", "The remaining notes are on the crystal's structure and ground state.", "Its volume ends 6% smaller than in the measured structure from which it began. The calculation leaves out thermal and zero-point expansion."]}, "run_times": {"this_property": ["r²SCAN+rVV10 relaxation in a fixed cell, 7 runs (42 atoms, 90 k-points): from 12 s (1 step) to 2.4 min (10 steps) on 16 vCPUs, summing to 9.0 min.", "r²SCAN+rVV10 single point with band energies, 3 runs (42 atoms, 24 k-points, bands at 41 k-points): 9 to 20 s each on 16 vCPUs, summing to 47 s.", "Together these used 2.6 vCPU-hours."]}}